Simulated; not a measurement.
{"formula": "MgMn2V2O8", "space_group": "Amm2", "property": "lattice thermal conductivity", "of": {"temperature_K": 600}, "method": {"name": "the phonons' Boltzmann equation with three-phonon, four-phonon and isotope scattering but none by spins, and wave-like tunnelling between branches, on forces from r²SCAN+U", "program": "The DFT code, phono3py 4.13 and FourPhonon 1.3, with our own scripts for the force constants", "known_error": "In our test of r²SCAN near 300 K on 7 crystals with such strongly damped phonons, it was typically a factor of 1.4 from the measured value, and mostly too low. None of those was a metal or a magnet, or held hydrogen."}, "notes": ["The crystal is taken as perfectly ordered, and any mixing of its elements on one kind of site, as in a solid solution, would usually lower the conductivity, and greatly if their masses differ widely.", "The conductivity is a mean over directions, for the perfect lattice as it is at 0 K, whether or not that survives to this temperature.", "The force constants were fitted to the forces in 54 randomly displaced supercells, with Born charges found by perturbation theory with PBEsol+U, on the crystal as relaxed in that, with a U of 3.9 eV on Mn and 2.4 eV on V.", "The forces are those of the antiferromagnetic state that was calculated, at 0 K. Heat that the spins carry is left out, and so is their scattering of phonons. That scattering would lower the lattice's part, above all where the spins are disordered. In our test at 300 K, MnF₂, MnO and MnTe, and NiO and Fe₂O₃ with a U, came out at 0.7 to 1.4 times their measured conductivities, but Cr₂O₃ at 3.4 times.", "The strongest bonds set the cubic forces' share, which says little of a loosely held atom.", "The carriers' medians are weighted by the heat that each mode carries, and that of the free path needn't be the product of the other two. These medians follow whichever modes still carry the heat, so more scattering can raise them.", "Branches are counted from the lowest at each wavevector.", "The phonons' mesh has 630 wavevectors, and a listed mode's share of the heat is that of all its equivalent wavevectors together. The modes nearest Γ also stand for the longer waves that the mesh misses, so their shares, and those of the lowest frequencies, depend on the mesh. The four-phonon rates are sampled at random, so the lifetime and share of a mode that is scattered mostly that way can be far off.", "Tunnelling between branches is in the conductivity, and is left out of the shares of the heat and of the medians.", "An element's sites are numbered in the order in which the structure lists them.", "The heat capacity and the diffusivity too are the vibrations' alone.", "Wavevectors q are in the reciprocal axes of the conventional cell.", "The remaining notes are on the crystal's structure and ground state.", "In our tests on oxides of divalent Mn or Ni, the gap in r²SCAN with a U was mostly too narrow, by up to 1.8 eV.", "r²SCAN+U can choose the wrong magnetic order, or give one to a crystal that really has none."], "caution": "Some of these results are doubtful; see the notes after them.", "values": {"conductivity_W_per_m_K": 1.9, "conductivity_by_axis_W_per_m_K": {"a": 1.8, "b": 2.0, "c": 1.8}, "isotopically_pure_conductivity_W_per_m_K": 1.9, "conductivity_in_100_nm_grains_W_per_m_K": 1.7, "conductivity_by_axis_within_one_100_nm_grain_W_per_m_K": {"a": 1.7, "b": 1.9, "c": 1.6}, "frequency_below_which_heat_is_carried_in_100_nm_grains_cm-1": {"50%": 78, "90%": 329}, "percent_of_heat_by_the_lowest_three_branches_in_100_nm_grains": 60, "lattice_thermal_diffusivity_mm2_per_s": 0.62, "isochoric_heat_capacity_MJ_per_m3_K": 3.05, "heat_carriers": {"median_free_path_nm": 5.2, "median_speed_km_per_s": 2.9, "median_lifetime_ps": 1.8, "percent_of_heat_capacity_that_carries_half_the_heat": 0.9}, "frequency_below_which_heat_is_carried_cm-1": {"50%": 64, "90%": 274}, "percent_of_heat_by_frequency_cm-1": {"0 to 100": 65, "100 to 200": 20, "200 to 300": 6, "300 to 400": 2, "400 to 500": 2, "500 to 600": 0, "600 to 700": 0, "over 700": 5}, "percent_of_heat_by_branch": {"1": 17, "2": 31, "3": 17, "4": 5, "5": 4, "6": 2, "7 to 39": 23}, "modes_that_carry_the_most_heat": [{"branch": 3, "at": "q = (0, 0, 1/5)", "equivalent_wavevectors": 2, "frequency_cm-1": 51, "speed_km_per_s": 6.5, "lifetime_ps": 7.2, "percent_of_heat": 3.9}, {"branch": 2, "at": "q = (0, 0, 1/5)", "equivalent_wavevectors": 2, "frequency_cm-1": 25, "speed_km_per_s": 3.2, "lifetime_ps": 24, "percent_of_heat": 3.3}, {"branch": 2, "at": "q = (1/7, 0, 0)", "equivalent_wavevectors": 2, "frequency_cm-1": 25, "speed_km_per_s": 3.3, "lifetime_ps": 23, "percent_of_heat": 3.3}, {"branch": 2, "at": "q = (0, 1/9, 0)", "equivalent_wavevectors": 2, "frequency_cm-1": 21, "speed_km_per_s": 3.2, "lifetime_ps": 25, "percent_of_heat": 2.6}, {"branch": 3, "at": "q = (0, 1/9, 1/5)", "equivalent_wavevectors": 4, "frequency_cm-1": 63, "speed_km_per_s": 6.0, "lifetime_ps": 3.5, "percent_of_heat": 2.6}, {"branch": 2, "at": "q = (1/7, 1/9, 0)", "equivalent_wavevectors": 4, "frequency_cm-1": 36, "speed_km_per_s": 3.3, "lifetime_ps": 11, "percent_of_heat": 2.3}, {"branch": 2, "at": "q = (1/7, 1/9, 1/5)", "equivalent_wavevectors": 8, "frequency_cm-1": 45, "speed_km_per_s": 3.7, "lifetime_ps": 4.2, "percent_of_heat": 2.1}, {"branch": 1, "at": "q = (1/7, 1/9, 0)", "equivalent_wavevectors": 4, "frequency_cm-1": 32, "speed_km_per_s": 3.1, "lifetime_ps": 11, "percent_of_heat": 2.1}], "heat_capacity_weighted_anharmonic_linewidth_percent_of_frequency": 7.3, "cubic_forces_at_classical_thermal_displacements_percent_of_harmonic": 22, "four_phonon_percent_of_heat_carrying_phonons_scattering": 18, "tunnelling_percent_of_conductivity": 33}, "structure": {"cell": {"a": 6.418, "b": 5.751, "c": 8.754}, "sites": [["Mg", "2a", 0, 0, 0], ["Mn", "4c", 0.2586, 0, 0.3414], ["V", "2a", 0, 0, 0.6893], ["V", "2b", 0.5, 0, 0.9838], ["O", "4c", 0.2067, 0, 0.5769], ["O", "4c", 0.2753, 0, 0.0947], ["O", "4d", 0, 0.2372, 0.822], ["O", "4e", 0.5, 0.2424, 0.8709]], "relaxed_in": "r²SCAN+U (U = 1.7 eV on Mn and 1 eV on V)", "starting_structure": "a calculated one from the Materials Project"}, "ground_state": {"method": "r²SCAN+U", "program": "dft", "energy_above_hull_meV_per_atom": 67, "magnetic_order": "antiferromagnetic"}, "notes_on_the_results": {"notes": ["The conductivity would be 19% higher without four-phonon scattering, and unchanged in the relaxation-time approximation.", "Our own correction for the longest sound waves, which phono3py's mesh samples poorly, gives 10% of the conductivity.", "The grains' walls are taken to scatter every phonon. The conductivity in grains includes 0.63 W/(m K) of tunnelling, which was calculated again with the walls' scattering added to the modes' widths. The values by axis within one grain include tunnelling.", "Tunnelling isn't calculated again for the mean values without four-phonon scattering and with one isotope of each element, but is held at 0.63 W/(m K).", "By the fitted force constants, the lowest optical mode at Γ is 78 cm⁻¹, moving the atoms mostly along b, with 48% of its kinetic energy on Mg and 47% on O (27% on O1 and 14% on O3); and the lowest mode of the waves that double the cell, at q = (1/2, 0, 0), is 57 cm⁻¹, moving the atoms mostly along b, with 42% of its kinetic energy on Mg, 24% on Mn, 21% on O (20% on O3) and 12% on V (12% on V1). A mode can be low because its atoms are heavy, so these shares needn't show which atom is held most loosely.", "At 600 K its phonons are strongly damped. Heat then also shifts their frequencies, which is left out, and can change the value by a third or more.", "A separate calculation of its harmonic spectrum, by frozen waves, found no imaginary mode at its own wavevectors.", "The remaining notes are on the crystal's structure and ground state.", "Learned potentials relaxed some other structures of this formula and put them higher, and DFT didn't calculate them, so one may still be lower."]}, "run_times": {"this_property": ["Drawing of randomly displaced supercells: 2 s on 4 vCPUs (AMD EPYC).", "r²SCAN+U single point, 58 runs (spin-polarised): from 9 s (78 atoms, 4 k-points) to 2.4 min (130 atoms, 6 k-points) on 16 vCPUs, summing to 56 min.", "PBEsol+U single point (26 atoms, 36 k-points, spin-polarised): 32 s on 4 vCPUs (Intel Xeon).", "PBEsol+U single point (26 atoms, 120 k-points, spin-polarised): 34 s on 16 vCPUs (Intel Xeon).", "PBEsol+U relaxation (26 atoms, 36 k-points, spin-polarised, 5 steps): 19 s on 16 vCPUs (Intel Xeon).", "PBEsol+U single point with band energies, 2 runs (26 atoms, 120 k-points, spin-polarised): 15 s (bands at 18 k-points) and 80 s (bands at 73 k-points) on 16 vCPUs.", "PBEsol+U DFPT permittivity and Born charges with their ground state (26 atoms, 48 k-points, further k-points of its own for the field's response, spin-polarised): 56 s on 16 vCPUs (Intel Xeon).", "phono3py and FourPhonon, phonon Boltzmann transport with three-phonon scattering and randomly sampled four-phonon processes, after a fit of force constants to given forces (13 atoms, 630 three-phonon q-points): 5.8 min on 16 vCPUs (AMD EPYC).", "Together these used 17 vCPU-hours."]}}